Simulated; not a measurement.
{"formula": "Mg6Pd5Sn", "space_group": "Immm", "property": "relaxed structure and formation energy", "method": {"name": "r²SCAN", "program": "dft", "known_error": "On alloys and other crystals with few anions or none in our tests, it missed measured formation enthalpies by 0.05 eV per atom and volumes by 1.5% on average. Its competing phases and elements may have used any of our builds. Put on one zero, their energies agreed within 0.13 meV per atom in nine of ten, but about one magnetic run in fifty ended in another state."}, "notes": ["A learned potential took the relaxation's first steps, and DFT finished it. No distortion of lower symmetry was looked for, except any that an order of spins or orbitals brings, so the crystal may be unstable against one.", "The values with spin–orbit coupling rest on a further run, with no atom moved. All the others leave it out.", "The hull is built from a list of measured and predicted phases of these elements, in the same method. Most of those were relaxed by a learned potential and then loosely by DFT, which in a few left the potential's cell as it was.", "In our tests the cohesive energies of 22 transition metals missed by 0.4 eV per atom on average, and a compound carries its elements' errors in proportion.", "The states at the Fermi level are averaged over about 0.1 eV.", "A label such as Mg1 counts that element's sites, in the structure's order.", "The formation energy is relative to hcp Mg, fcc Pd (ferromagnetic in r²SCAN, unlike the real metal; the moments lower that metal by about 10 meV per Pd atom) and grey Sn.", "Our list of phases has no other structure of this formula, so none was compared.", "r²SCAN puts grey tin, the reference for Sn, about 0.1 eV per atom too far below white tin, the metal (against the real difference in Mehl et al., arXiv:2010.07168). So a metal's formation energy can be about 0.1 eV too high for each Sn atom, as our fit to measured intermetallics also finds, with a wide scatter. That changes its energy above the hull only where elemental Sn is a competing phase."], "structure": {"cell": {"a": 4.489, "b": 6.624, "c": 13.486}, "sites": [["Mg", "4g", 0, 0.2239, 0], ["Mg", "8l", 0, 0.2638, 0.3256], ["Pd", "2b", 0, 0.5, 0.5], ["Pd", "4i", 0, 0, 0.1686], ["Pd", "4j", 0.5, 0, 0.3412], ["Sn", "2c", 0.5, 0.5, 0]], "relaxed_in": "r²SCAN", "before_relaxation": {"source": "a calculated one from the Alexandria database", "space_group": "Immm", "cell": {"a": 4.489, "b": 6.782, "c": 13.512}, "sites": [["Mg", "4g", 0, 0.2222, 0], ["Mg", "8l", 0, 0.2654, 0.3261], ["Pd", "2b", 0, 0.5, 0.5], ["Pd", "4i", 0, 0, 0.1695], ["Pd", "4j", 0.5, 0, 0.3419], ["Sn", "2c", 0.5, 0.5, 0]]}}, "values": {"formation_energy_eV_per_atom": -0.607, "energy_above_hull_meV_per_atom": 32, "cohesive_energy_eV_per_atom": 3.44, "band_gap_eV": 0.0, "states_at_fermi_level_per_eV_per_atom": 0.32, "unenhanced_sommerfeld_coefficient_mJ_per_K2_per_mol_of_atoms": 0.76, "density_g_per_cm3": 6.6, "volume_Å3_per_atom": 16.71, "magnetic_order": "none", "formation_energy_with_spin_orbit_eV_per_atom": -0.603, "band_gap_with_spin_orbit_eV": 0.0, "states_at_fermi_level_with_spin_orbit_per_eV_per_atom": 0.32, "dimensions_of_bonding": 3, "is_polar": false, "nearest_neighbours_Å": {"Mg–Pd": 2.69, "Mg–Sn": 2.9}, "neighbours": {"Mg1": "6 Pd (2 at 2.69, 2 at 2.71 and 2 at 2.82 Å), 2 Sn at 2.90 Å and 5 Mg (1 at 2.97 and 4 at 3.25 Å)", "Mg2": "7 Pd at 2.74 to 2.85 Å, 1 Sn at 2.93 Å and 5 Mg (2 at 3.04, 1 at 3.13 and 2 at 3.25 Å)", "Pd1": "8 Mg (4 at 2.69 and 4 at 2.83 Å), 4 Pd at 3.19 Å and 2 Sn at 3.31 Å", "Pd2": "8 Mg (2 at 2.71, 4 at 2.74 and 2 at 2.75 Å) and 6 Pd (2 at 3.19, 2 at 3.23 and 2 at 3.31 Å)", "Pd3": "8 Mg (2 at 2.74, 2 at 2.82 and 4 at 2.85 Å), 2 Sn at 3.10 Å and 4 Pd (2 at 3.23 and 2 at 3.31 Å)", "Sn": "8 Mg (4 at 2.90 and 4 at 2.93 Å) and 6 Pd (4 at 3.10 and 2 at 3.31 Å)"}, "lowest_mixture_of_other_formulas": [{"formula": "MgPd", "space_group": "Pm-3m", "share_of_atoms": 0.733, "formation_energy_eV_per_atom": -0.717, "structure_is_from": "the Materials Project"}, {"formula": "Mg2Sn", "space_group": "Fm-3m", "share_of_atoms": 0.15, "formation_energy_eV_per_atom": -0.26, "structure_is_from": "the Materials Project"}, {"formula": "Mg2Pd3Sn2", "space_group": "R3m", "share_of_atoms": 0.117, "formation_energy_eV_per_atom": -0.64, "structure_is_from": "OQMD"}], "energy_above_that_mixture_meV_per_atom": 32}, "notes_on_the_results": {"notes": ["The relaxed crystal is itself among the listed phases, one from Alexandria.", "No lower state came from starting with parallel spins."]}, "run_times": {"relaxation_and_ground_state": ["The learned potential PET-MAD, first guess at the structure, which DFT may not use (12 atoms): 10 s on 4 vCPUs (AMD EPYC).", "r²SCAN single point, 4 runs (12 atoms): from 12 s (160 k-points, light settings) to 19 s (160 k-points, spin-polarised, light settings) on 4 vCPUs (AMD EPYC), summing to 59 s.", "r²SCAN single point (12 atoms, 480 k-points): 11 s on 16 vCPUs (AMD EPYC).", "r²SCAN relaxation, 3 runs (12 atoms): from 8 s (192 k-points, 2 steps) to 17 s (480 k-points, 5 steps) on 16 vCPUs (AMD EPYC), summing to 37 s.", "r²SCAN single point with band energies (12 atoms, 240 k-points, bands at 171 k-points): 13 s on 16 vCPUs (AMD EPYC).", "r²SCAN single point with density of states (12 atoms, 135 k-points, 1,080-point k-mesh for the density of states): 10 s on 16 vCPUs (AMD EPYC).", "r²SCAN+SOC single point with density of states (12 atoms, 135 k-points, 1,080-point k-mesh for the density of states): 36 s on 16 vCPUs (AMD EPYC).", "Together these used 33 vCPU-minutes."]}}